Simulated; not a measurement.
{"material": "amorphous SiO₂/largely crystalline HfO₂ with an oxide layer of 75% Ta and 25% In", "family": "dipole layers between amorphous silica and largely crystalline hafnia", "design": {"dopant": "In", "codopant": "Ta", "share": 75}, "added_cations_1e14_per_cm2": {"In": 1.81, "Ta": 5.44}, "method": "Learned potentials made this structure. NEP89 quenched the two films, and PET-MAD relaxed them, and then, with every mass set to 25 u, melted the middle of the stack at 5000 K, held it at 3200 K for 4.5 ps, cooled it to 1400 K in 9 ps and then to 100 K, and relaxed it. r²SCAN at 500 eV (PAW, Γ point, dipole correction) then relaxed it for up to 12 steps, towards 0.12 eV/Å. Atoms tagged 0 stayed where the potentials put them, and those tagged 2 moved as one body. The undoped stacks' and crystalline oxides' values were calculated beforehand in the DFT code, with the same PAW files. A threshold shift is the vacuum step of a blank, which is the same stack with a layer of HfO₂, less this stack's.", "check_against_measurements": "This method missed its check: for six elements, differences between mean shifts were 0.32 V off, where 0.25 was allowed and predicting no change gives 0.44. That supports a large change's direction, and not its size. The other quantities are unchecked. No measured shift was compared for In.", "limits": "There is no silicon channel, gate metal or fixed charge, and the layer was put at the interface by hand. The potentials have no explicit long-range electrostatics. PET-MAD's energies favour large dipoles more than r²SCAN's do, so it probably exaggerates differences between layers. The slab's free faces can set its gap. The melt's height is fixed by an assumed volume for each oxide, which the added thickness mostly repeats.", "note": "This is one small glass. Its step scatters from glass to glass by 0.6 to 1.2 V, depending on the layer, so only the mean of many is a prediction. A state's shares are as the DFT code divides it among the atoms, and another division would give other shares.", "zero_of_the_shifts": "The blank only adds HfO₂ to HfO₂, which should shift nothing, yet its vacuum step lies 0.26 ± 0.05 V from that of the stack with no layer, for an unknown cause. So the zero of these shifts is unsure by about that much, and those from the blank were mostly more negative than the measured ones. This layer's mean shift is negative from the blank and positive from the stack with no layer, so the calculation doesn't show which way it moves a threshold.", "threshold_shift_of_all_cells_V": {"mean": -0.148, "standard_error": 0.063, "cells": 125, "mean_from_the_stack_with_no_layer": 0.108}, "r2SCAN": {"vacuum_step_hafnia_less_silica_eV": -1.806, "slab_gap_eV": 3.598, "highest_filled_state_shares": {"O": 0.95, "Si": 0.0, "Hf": 0.04, "In": 0.0, "Ta": 0.0}, "lowest_empty_state_shares": {"O": 0.51, "Si": 0.05, "Hf": 0.0, "In": 0.43, "Ta": 0.02}, "threshold_shift_V": -0.118, "largest_force_left_eV_per_angstrom": 0.083, "dopants": {"In": {"effective_coordination_number": 4.29, "oxygen_bond_angstrom": 2.072, "share_of_its_oxygens_on_Si": 0.44, "share_of_its_oxygens_on_Hf": 0.33}, "Ta": {"effective_coordination_number": 4.88, "oxygen_bond_angstrom": 1.925, "share_of_its_oxygens_on_Si": 0.31, "share_of_its_oxygens_on_Hf": 0.5}}, "Si_O_Si_bridges": 41, "oxygens_on_one_Si": 14, "O_O_bonds": 0}, "structure_from_the_learned_potentials": {"cell_angstrom": [10.5, 10.5, 30.0], "elements": "O O O O O Si O Si O O O O Si O Si O Si O Si O O O O Si O Si Si Si O Si O O O Si O Si Si O Si Si O O Si O O Si O Si O O O O O O O Si Si O O O O Si O O O O O O Si O O Si O O O O Hf O Hf Hf Hf Hf O O O O O O O Hf O O O O O O Hf O Hf Hf O O O O O O Hf O O O O Hf O Hf O O O Hf O Hf O O O O Hf O O O O O Hf Hf Hf O O Hf Hf O O Hf O Hf Hf Hf O O In O O O O O Ta O O O Ta O In O Ta Ta O Ta Ta O O O O O", "tags": "11101000101010011001111111101001000111111101001000110011101000000100001011211122222121222121112122121111212211212121222222112212221211111211211211111111111111111111111111", "positions_angstrom": [[4.538, 1.635, 10.626], [2.465, 7.92, 10.262], [5.518, 7.427, 11.526], [7.817, 4.798, 8.232], [9.098, 2.312, 16.972], [1.522, 1.25, 6.482], [5.402, 3.393, 7.975], [4.64, 0.647, 6.613], [5.074, 7.818, 17.45], [2.52, 8.545, 5.661], [4.208, 4.597, 10.039], [1.077, 5.396, 6.962], [4.516, 0.364, 9.669], [9.558, 6.74, 8.193], [8.636, 4.002, 7.076], [9.803, 0.886, 9.859], [2.171, 8.762, 11.631], [3.071, 0.876, 6.367], [10.462, 2.067, 8.835], [3.672, 9.326, 12.175], [1.04, 9.896, 11.368], [7.446, 6.379, 10.144], [4.68, 1.577, 14.318], [7.958, 9.002, 12.956], [0.098, 4.345, 12.346], [10.151, 0.276, 11.366], [5.249, 8.999, 11.727], [1.106, 8.886, 6.379], [8.01, 7.473, 12.409], [4.436, 5.568, 5.98], [0.708, 10.421, 5.919], [0.6, 2.99, 10.008], [4.964, 9.688, 5.979], [10.241, 6.297, 6.774], [1.336, 2.779, 5.876], [4.46, 2.459, 15.672], [3.125, 4.785, 11.24], [6.531, 5.34, 12.704], [0.24, 4.536, 13.925], [10.032, 1.651, 14.053], [3.551, 5.932, 12.289], [9.628, 5.106, 10.154], [2.011, 4.146, 6.508], [8.929, 9.882, 11.986], [1.316, 8.785, 8.005], [4.153, 4.334, 8.46], [1.743, 5.241, 10.526], [5.995, 3.208, 6.451], [0.04, 7.7, 5.996], [4.352, 5.691, 7.601], [1.634, 7.702, 12.705], [10.409, 1.429, 12.486], [7.597, 3.036, 6.345], [9.241, 5.176, 6.107], [3.016, 10.259, 9.482], [0.403, 4.39, 10.771], [6.895, 6.584, 11.654], [9.753, 3.099, 7.817], [6.384, 9.528, 12.787], [5.626, 4.54, 5.586], [3.855, 8.33, 7.9], [4.02, 8.399, 6.27], [4.667, 7.1, 5.534], [5.421, 1.825, 5.847], [1.115, 1.322, 8.026], [5.475, 9.715, 10.301], [2.792, 3.655, 7.861], [5.012, 0.698, 8.197], [2.661, 8.774, 8.923], [3.067, 4.83, 5.466], [2.867, 3.467, 12.119], [8.626, 5.834, 9.162], [1.635, 5.277, 14.393], [2.268, 10.041, 17.301], [2.222, 2.069, 24.532], [0.731, 7.794, 19.448], [3.923, 4.068, 20.488], [7.335, 5.98, 19.015], [7.472, 8.466, 24.105], [2.22, 5.88, 23.01], [0.471, 8.467, 24.108], [0.472, 3.216, 24.108], [7.472, 6.993, 22.717], [3.919, 2.704, 18.901], [0.471, 9.718, 22.523], [9.2, 5.647, 20.813], [0.472, 1.745, 22.718], [5.722, 7.321, 24.532], [0.472, 4.468, 22.525], [9.62, 9.792, 16.413], [9.219, 9.76, 24.479], [2.623, 8.232, 14.974], [0.195, 3.054, 14.555], [7.19, 3.921, 15.294], [9.22, 2.069, 24.531], [7.392, 3.041, 18.785], [3.972, 8.466, 24.109], [7.47, 1.744, 22.717], [0.664, 3.906, 20.472], [5.72, 5.88, 23.01], [2.495, 7.101, 17.334], [3.068, 2.147, 16.432], [2.308, 2.974, 20.942], [5.646, 5.61, 20.901], [2.221, 7.32, 24.534], [8.308, 8.86, 14.544], [5.72, 0.631, 23.007], [9.221, 7.319, 24.533], [5.748, 3.097, 20.653], [2.133, 10.416, 20.517], [3.969, 4.466, 22.526], [9.361, 6.665, 19.088], [7.471, 9.717, 22.522], [9.165, 1.789, 18.955], [3.969, 9.716, 22.524], [5.695, 0.448, 20.89], [2.219, 9.761, 24.482], [2.22, 0.631, 23.008], [0.471, 6.994, 22.718], [9.221, 0.631, 23.006], [5.721, 2.07, 24.532], [5.72, 4.512, 24.484], [7.716, 0.183, 16.256], [8.32, 8.218, 17.2], [7.471, 3.216, 24.108], [3.971, 1.744, 22.719], [2.255, 5.555, 20.9], [3.971, 6.992, 22.721], [7.469, 4.467, 22.524], [2.218, 4.511, 24.485], [5.748, 1.781, 19.089], [9.221, 5.88, 23.009], [5.456, 6.803, 19.15], [5.914, 8.472, 20.178], [9.272, 0.431, 20.832], [0.26, 9.626, 20.182], [4.065, 9.644, 20.379], [9.22, 4.509, 24.481], [0.667, 5.282, 18.944], [7.465, 9.716, 20.436], [5.722, 9.762, 24.481], [7.433, 4.357, 20.37], [2.512, 1.405, 18.173], [3.971, 3.215, 24.109], [4.634, 4.014, 15.176], [3.909, 5.42, 18.893], [6.578, 8.818, 16.116], [9.247, 3.143, 20.473], [9.372, 5.793, 17.23], [4.546, 6.515, 14.602], [10.474, 8.051, 15.867], [8.931, 8.409, 20.119], [2.766, 6.66, 13.871], [10.466, 0.455, 15.039], [0.744, 2.277, 18.928], [3.48, 7.825, 19.811], [7.632, 2.119, 15.902], [10.149, 10.374, 18.355], [4.006, 1.893, 12.507], [8.397, 1.809, 14.188], [9.065, 6.822, 15.772], [2.204, 6.508, 19.05], [4.793, 9.669, 15.727], [3.414, 8.742, 16.572], [6.024, 5.259, 14.564], [7.432, 0.504, 18.932], [5.745, 2.066, 16.694], [9.591, 5.555, 14.441], [7.058, 6.625, 15.424], [4.28, 0.238, 18.736]]}, "structure_after_r2SCAN": {"cell_angstrom": [10.5, 10.5, 30.0], "elements": "O O O O O Si O Si O O O O Si O Si O Si O Si O O O O Si O Si Si Si O Si O O O Si O Si Si O Si Si O O Si O O Si O Si O O O O O O O Si Si O O O O Si O O O O O O Si O O Si O O O O Hf O Hf Hf Hf Hf O O O O O O O Hf O O O O O O Hf O Hf Hf O O O O O O Hf O O O O Hf O Hf O O O Hf O Hf O O O O Hf O O O O O Hf Hf Hf O O Hf Hf O O Hf O Hf Hf Hf O O In O O O O O Ta O O O Ta O In O Ta Ta O Ta Ta O O O O O", "tags": "11101000101010011001111111101001000111111101001000110011101000000100001011211122222121222121112122121111212211212121222222112212221211111211211211111111111111111111111111", "positions_angstrom": [[4.406, 1.761, 10.551], [2.426, 7.956, 10.272], [5.552, 7.554, 11.448], [7.817, 4.798, 8.232], [9.139, 2.582, 16.808], [1.522, 1.25, 6.482], [5.402, 3.393, 7.975], [4.64, 0.647, 6.613], [5.138, 8.153, 17.283], [2.52, 8.545, 5.661], [4.239, 4.658, 10.031], [1.077, 5.396, 6.962], [4.478, 0.44, 9.664], [9.558, 6.74, 8.193], [8.636, 4.002, 7.076], [9.764, 0.931, 9.836], [2.137, 8.842, 11.615], [3.071, 0.876, 6.367], [10.462, 2.067, 8.835], [3.658, 9.344, 12.165], [1.03, 9.993, 11.345], [7.468, 6.457, 10.104], [4.942, 1.963, 14.236], [7.968, 9.125, 12.913], [0.235, 4.508, 12.304], [10.159, 0.384, 11.345], [5.244, 9.098, 11.741], [1.106, 8.886, 6.379], [8.038, 7.609, 12.34], [4.436, 5.568, 5.98], [0.708, 10.421, 5.919], [0.622, 3.007, 9.994], [4.964, 9.688, 5.979], [10.241, 6.297, 6.774], [1.336, 2.779, 5.876], [4.549, 2.772, 15.607], [3.126, 4.926, 11.192], [6.554, 5.475, 12.638], [0.366, 4.722, 13.877], [10.092, 1.864, 13.953], [3.512, 6.119, 12.204], [9.604, 5.083, 10.158], [2.011, 4.146, 6.508], [8.913, 10.042, 11.977], [1.316, 8.785, 8.005], [4.153, 4.334, 8.46], [1.766, 5.287, 10.385], [5.995, 3.208, 6.451], [0.04, 7.7, 5.996], [4.352, 5.691, 7.601], [1.564, 7.807, 12.696], [10.452, 1.59, 12.395], [7.597, 3.036, 6.345], [9.241, 5.176, 6.107], [3.017, 10.26, 9.477], [0.443, 4.432, 10.716], [6.918, 6.706, 11.596], [9.753, 3.099, 7.817], [6.377, 9.602, 12.822], [5.626, 4.54, 5.586], [3.855, 8.33, 7.9], [4.02, 8.399, 6.27], [4.667, 7.1, 5.534], [5.421, 1.825, 5.847], [1.115, 1.322, 8.026], [5.495, 9.897, 10.372], [2.792, 3.655, 7.861], [5.012, 0.698, 8.197], [2.661, 8.774, 8.923], [3.067, 4.83, 5.466], [2.899, 3.649, 12.142], [8.626, 5.834, 9.162], [1.748, 5.448, 14.401], [2.261, 10.367, 17.118], [2.231, 2.46, 24.346], [0.742, 8.182, 19.199], [3.94, 4.428, 20.308], [7.333, 6.344, 18.847], [7.481, 8.858, 23.918], [2.23, 6.272, 22.823], [0.481, 8.859, 23.921], [0.481, 3.608, 23.921], [7.481, 7.385, 22.53], [3.929, 3.032, 18.751], [0.48, 10.11, 22.336], [9.224, 6.035, 20.612], [0.482, 2.136, 22.531], [5.732, 7.713, 24.345], [0.481, 4.859, 22.338], [9.731, 10.037, 16.343], [9.229, 10.152, 24.292], [2.714, 8.553, 14.794], [0.288, 3.236, 14.49], [7.236, 4.14, 15.17], [9.23, 2.46, 24.344], [7.442, 3.398, 18.628], [3.982, 8.858, 23.922], [7.48, 2.135, 22.53], [0.671, 4.306, 20.281], [5.73, 6.271, 22.823], [2.593, 7.439, 17.143], [3.137, 2.402, 16.283], [2.311, 3.371, 20.775], [5.652, 5.988, 20.733], [2.23, 7.711, 24.347], [8.373, 8.989, 14.485], [5.73, 1.022, 22.82], [9.231, 7.711, 24.346], [5.772, 3.483, 20.47], [2.155, 10.795, 20.311], [3.979, 4.858, 22.34], [9.353, 7.061, 18.863], [7.48, 10.109, 22.335], [9.206, 2.152, 18.824], [3.979, 10.108, 22.337], [5.712, 0.826, 20.705], [2.228, 10.153, 24.295], [2.23, 1.023, 22.821], [0.481, 7.386, 22.532], [9.231, 1.023, 22.82], [5.73, 2.462, 24.345], [5.73, 4.903, 24.297], [7.807, 0.403, 16.113], [8.426, 8.481, 17.161], [7.48, 3.607, 23.921], [3.981, 2.136, 22.532], [2.257, 5.95, 20.707], [3.98, 7.384, 22.534], [7.478, 4.858, 22.338], [2.228, 4.902, 24.298], [5.783, 2.14, 18.922], [9.231, 6.272, 22.822], [5.462, 7.16, 19.002], [5.927, 8.847, 20.003], [9.284, 0.808, 20.655], [0.276, 9.963, 20.042], [4.088, 10.005, 20.2], [9.23, 4.901, 24.294], [0.695, 5.662, 18.733], [7.483, 10.079, 20.26], [5.731, 10.153, 24.294], [7.466, 4.733, 20.187], [2.524, 1.72, 18.035], [3.981, 3.607, 23.922], [4.665, 4.357, 15.222], [3.928, 5.773, 18.723], [6.652, 9.082, 16.018], [9.266, 3.521, 20.331], [9.353, 6.039, 17.078], [4.638, 6.812, 14.446], [10.553, 8.284, 15.794], [8.96, 8.778, 19.992], [2.819, 6.865, 13.821], [10.521, 0.659, 14.925], [0.758, 2.667, 18.77], [3.491, 8.195, 19.637], [7.679, 2.336, 15.766], [10.212, 10.743, 18.234], [4.147, 2.147, 12.456], [8.463, 2.057, 14.055], [9.136, 7.063, 15.606], [2.216, 6.879, 18.855], [4.875, 10.015, 15.61], [3.459, 9.1, 16.392], [6.08, 5.503, 14.506], [7.461, 0.849, 18.749], [5.81, 2.354, 16.634], [9.71, 5.77, 14.335], [7.114, 6.864, 15.353], [4.303, 0.571, 18.549]]}, "run_times": ["melt and quench of 2 cells with the learned potential PET-MAD, 64 runs (170 atoms): 2,376 to 5,275 s each on 4 vCPUs (AMD EPYC, Intel Xeon).", "r²SCAN relaxation, 128 runs (170 atoms): 103 to 959 s each on 16 vCPUs (AMD EPYC, Intel Xeon).", "HSE06 single point, 4 runs (170 atoms): 453 to 756 s each on 16 vCPUs (AMD EPYC, Intel Xeon)."]}